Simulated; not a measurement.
{"material": "amorphous SiO₂/largely crystalline HfO₂ with an oxide layer of 75% Rb and 25% Ti", "family": "dipole layers between amorphous silica and largely crystalline hafnia", "design": {"dopant": "Ti", "codopant": "Rb", "share": 75}, "added_cations_1e14_per_cm2": {"Rb": 5.44, "Ti": 1.81}, "method": "Learned potentials made this structure. NEP89 quenched the two films, and PET-MAD relaxed them, and then, with every mass set to 25 u, melted the middle of the stack at 5000 K, held it at 3200 K for 4.5 ps, cooled it to 1400 K in 9 ps and then to 100 K, and relaxed it. r²SCAN at 500 eV (PAW, Γ point, dipole correction) then relaxed it for up to 12 steps, towards 0.12 eV/Å. Atoms tagged 0 stayed where the potentials put them, and those tagged 2 moved as one body. The undoped stacks' and crystalline oxides' values were calculated beforehand in the DFT code, with the same PAW files. A threshold shift is the vacuum step of a blank, which is the same stack with a layer of HfO₂, less this stack's.", "check_against_measurements": "This method missed its check: for six elements, differences between mean shifts were 0.32 V off, where 0.25 was allowed and predicting no change gives 0.44. That supports a large change's direction, and not its size. The other quantities are unchecked. No measured shift was compared for Rb. Measured with Ti alone, in other stacks: about +0.25 V for 1 nm of its oxide (Maeng et al., Applied Physics Letters 96, 082905, 2010).", "limits": "There is no silicon channel, gate metal or fixed charge, and the layer was put at the interface by hand. The potentials have no explicit long-range electrostatics. PET-MAD's energies favour large dipoles more than r²SCAN's do, so it probably exaggerates differences between layers. The slab's free faces can set its gap. The melt's height is fixed by an assumed volume for each oxide, which the added thickness mostly repeats.", "note": "This is one small glass. Its step scatters from glass to glass by 0.6 to 1.2 V, depending on the layer, so only the mean of many is a prediction. A state's shares are as the DFT code divides it among the atoms, and another division would give other shares.", "zero_of_the_shifts": "The blank only adds HfO₂ to HfO₂, which should shift nothing, yet its vacuum step lies 0.26 ± 0.05 V from that of the stack with no layer, for an unknown cause. So the zero of these shifts is unsure by about that much, and those from the blank were mostly more negative than the measured ones.", "threshold_shift_of_all_cells_V": {"mean": -1.564, "standard_error": 0.106, "cells": 126, "mean_from_the_stack_with_no_layer": -1.302}, "r2SCAN": {"vacuum_step_hafnia_less_silica_eV": -0.054, "slab_gap_eV": 3.35, "highest_filled_state_shares": {"O": 0.94, "Si": 0.03, "Hf": 0.0, "Ti": 0.0, "Rb": 0.02}, "lowest_empty_state_shares": {"O": 0.59, "Si": 0.35, "Hf": 0.0, "Ti": 0.02, "Rb": 0.04}, "threshold_shift_V": -1.737, "largest_force_left_eV_per_angstrom": 0.062, "dopants": {"Rb": {"effective_coordination_number": 6.61, "oxygen_bond_angstrom": 3.0, "share_of_its_oxygens_on_Si": 0.61, "share_of_its_oxygens_on_Hf": 0.42}, "Ti": {"effective_coordination_number": 3.88, "oxygen_bond_angstrom": 1.844, "share_of_its_oxygens_on_Si": 0.44, "share_of_its_oxygens_on_Hf": 0.56}}, "Si_O_Si_bridges": 44, "oxygens_on_one_Si": 8, "O_O_bonds": 0}, "structure_from_the_learned_potentials": {"cell_angstrom": [10.5, 10.5, 29.0], "elements": "O O Si O Si O Si O O O O Si O Si O O Si O O O O O O Si O O O O Si O O O Si Si Si O O Si O O Si O Si O O Si Si O O Si O Si Si O Si Si O O O O O O O O O O O Si O O Si Si Hf O O Hf O Hf Hf O O O O O O Hf O Hf O O O O O Hf Hf O Hf Hf O O Hf Hf O O Hf Hf Hf O O Hf O Hf O O O O O O Hf Hf O O O Hf O Hf O O O O O O O O O O O O Hf O O O Hf Hf Ti O Rb Rb O O Rb Ti O O Rb Rb O O Rb", "tags": "111000110001001010101111110011110111101001001100010100001011100110110101222222112212222211212222122111211211212111222212121211211121111121121121111111111111111", "positions_angstrom": [[6.582, 4.087, 10.624], [1.177, 4.415, 8.936], [0.104, 6.902, 13.01], [10.055, 2.446, 8.862], [4.059, 4.326, 5.912], [10.076, 6.903, 7.704], [2.369, 7.253, 10.893], [9.113, 1.536, 12.497], [9.13, 8.247, 5.825], [6.52, 6.773, 7.667], [8.006, 0.011, 5.757], [5.164, 0.504, 11.368], [5.602, 4.932, 5.846], [1.937, 6.441, 5.604], [1.331, 7.586, 9.63], [5.473, 0.71, 6.495], [5.274, 7.892, 11.232], [7.048, 4.171, 7.899], [6.65, 7.291, 11.908], [9.766, 10.467, 7.61], [8.8, 0.534, 10.104], [5.439, 7.904, 9.623], [4.831, 0.997, 9.851], [3.42, 1.648, 9.313], [3.398, 3.242, 9.619], [9.3, 7.042, 11.969], [3.003, 5.303, 5.066], [2.064, 6.485, 7.23], [8.197, 0.526, 11.606], [3.905, 7.208, 11.705], [3.741, 0.813, 12.169], [5.31, 9.44, 11.675], [3.913, 1.186, 6.339], [8.106, 7.927, 11.423], [7.528, 4.254, 9.443], [9.702, 1.347, 18.254], [1.404, 6.515, 12.014], [9.46, 9.825, 6.12], [3.071, 5.851, 9.908], [7.665, 1.368, 7.952], [1.809, 9.397, 5.862], [8.035, 7.887, 9.77], [6.841, 5.403, 6.844], [6.835, 9.361, 7.871], [8.206, 9.453, 12.012], [10.475, 3.709, 9.733], [6.793, 7.977, 8.726], [0.389, 10.054, 5.336], [3.007, 0.001, 5.629], [9.697, 1.197, 16.563], [3.948, 2.685, 5.62], [2.823, 4.626, 8.89], [1.074, 7.456, 8.065], [0.328, 6.162, 5.299], [9.141, 1.09, 8.626], [9.542, 6.713, 6.177], [1.15, 0.861, 12.419], [3.537, 4.511, 7.393], [6.644, 1.098, 11.759], [8.077, 3.688, 20.004], [9.08, 4.604, 9.68], [3.166, 1.264, 7.784], [1.465, 8.93, 7.424], [0.513, 3.056, 13.815], [2.314, 9.066, 11.408], [2.218, 7.992, 5.1], [0.32, 3.196, 11.228], [0.155, 2.179, 12.557], [8.254, 5.712, 6.064], [2.19, 0.913, 10.062], [6.946, 0.243, 7.001], [2.292, 0.164, 11.492], [9.85, 8.776, 23.496], [2.847, 2.279, 21.928], [8.096, 4.683, 23.923], [8.099, 0.869, 22.408], [9.845, 2.281, 21.925], [4.598, 0.869, 22.411], [4.634, 5.156, 18.676], [8.07, 1.149, 20.267], [2.847, 7.527, 21.911], [1.099, 9.921, 23.928], [8.097, 8.891, 20.12], [8.102, 9.925, 23.929], [9.849, 5.0, 22.108], [6.349, 8.778, 23.5], [6.347, 10.254, 22.119], [1.1, 6.114, 22.391], [4.624, 6.383, 20.268], [1.172, 3.653, 20.028], [4.595, 9.924, 23.934], [1.118, 8.906, 19.975], [9.854, 7.527, 21.908], [2.849, 3.532, 23.509], [6.348, 3.536, 23.504], [8.096, 2.239, 23.88], [2.9, 2.544, 19.796], [9.847, 3.533, 23.507], [9.85, 10.254, 22.113], [9.908, 6.507, 18.267], [4.532, 10.354, 18.462], [8.139, 5.137, 18.385], [4.6, 2.237, 23.884], [4.622, 3.698, 20.13], [6.365, 7.779, 19.757], [1.099, 0.868, 22.407], [9.85, 2.642, 19.855], [1.127, 6.371, 20.228], [1.098, 7.478, 23.867], [9.858, 7.775, 19.796], [1.099, 4.677, 23.925], [1.148, 5.085, 18.517], [6.309, 4.016, 18.239], [2.905, 6.436, 18.253], [6.349, 5.0, 22.103], [8.101, 7.485, 23.862], [6.344, 2.28, 21.924], [2.85, 4.997, 22.111], [2.826, 7.785, 19.752], [8.099, 6.118, 22.389], [6.299, 6.5, 18.193], [4.6, 4.681, 23.925], [8.088, 6.371, 20.164], [2.848, 8.776, 23.499], [2.842, 1.199, 18.292], [8.085, 10.343, 18.706], [1.094, 2.234, 23.881], [9.512, 2.586, 15.833], [9.803, 9.279, 18.297], [5.976, 2.411, 15.26], [6.35, 7.53, 21.91], [2.785, 9.213, 18.114], [1.038, 1.128, 20.202], [2.976, 3.939, 18.235], [9.88, 4.004, 18.374], [0.981, 4.842, 16.408], [4.602, 7.484, 23.862], [6.417, 9.275, 18.263], [6.354, 2.619, 19.808], [2.848, 10.252, 22.115], [4.569, 8.877, 19.911], [4.634, 1.124, 20.183], [4.599, 6.116, 22.39], [1.131, 10.413, 18.53], [6.359, 1.136, 16.279], [0.597, 0.377, 16.459], [0.959, 7.718, 16.331], [7.972, 7.852, 15.709], [8.6, 5.128, 16.288], [0.406, 8.187, 13.857], [2.95, 4.217, 12.373], [10.068, 4.404, 15.417], [10.158, 5.636, 13.963], [8.244, 0.347, 16.433], [7.434, 3.866, 13.325], [2.706, 2.438, 15.801], [6.376, 1.337, 18.194], [4.888, 0.076, 16.376], [2.92, 9.393, 14.338]]}, "structure_after_r2SCAN": {"cell_angstrom": [10.5, 10.5, 29.0], "elements": "O O Si O Si O Si O O O O Si O Si O O Si O O O O O O Si O O O O Si O O O Si Si Si O O Si O O Si O Si O O Si Si O O Si O Si Si O Si Si O O O O O O O O O O O Si O O Si Si Hf O O Hf O Hf Hf O O O O O O Hf O Hf O O O O O Hf Hf O Hf Hf O O Hf Hf O O Hf Hf Hf O O Hf O Hf O O O O O O Hf Hf O O O Hf O Hf O O O O O O O O O O O O Hf O O O Hf Hf Ti O Rb Rb O O Rb Ti O O Rb Rb O O Rb", "tags": "111000110001001010101111110011110111101001001100010100001011100110110101222222112212222211212222122111211211212111222212121211211121111121121121111111111111111", "positions_angstrom": [[6.622, 3.988, 10.624], [1.201, 4.405, 8.944], [0.133, 6.728, 12.926], [10.055, 2.446, 8.862], [4.059, 4.326, 5.912], [10.076, 6.903, 7.704], [2.42, 7.194, 10.864], [9.16, 1.488, 12.474], [9.13, 8.247, 5.825], [6.52, 6.773, 7.667], [8.006, 0.011, 5.757], [5.196, 0.45, 11.372], [5.602, 4.932, 5.846], [1.937, 6.441, 5.604], [1.355, 7.544, 9.619], [5.473, 0.71, 6.495], [5.309, 7.846, 11.239], [7.048, 4.171, 7.899], [6.694, 7.242, 11.883], [9.766, 10.467, 7.61], [8.811, 0.508, 10.089], [5.447, 7.904, 9.626], [4.863, 0.966, 9.856], [3.452, 1.613, 9.317], [3.413, 3.208, 9.615], [9.324, 6.925, 11.893], [3.003, 5.303, 5.066], [2.064, 6.485, 7.23], [8.233, 0.469, 11.599], [3.955, 7.134, 11.701], [3.752, 0.742, 12.15], [5.347, 9.391, 11.689], [3.913, 1.186, 6.339], [8.152, 7.866, 11.394], [7.552, 4.223, 9.441], [9.956, 0.885, 17.945], [1.455, 6.412, 11.947], [9.46, 9.825, 6.12], [3.128, 5.838, 9.87], [7.665, 1.368, 7.952], [1.809, 9.397, 5.862], [8.051, 7.868, 9.743], [6.841, 5.403, 6.844], [6.835, 9.361, 7.871], [8.275, 9.391, 11.986], [10.495, 3.697, 9.732], [6.793, 7.977, 8.726], [0.389, 10.054, 5.336], [3.007, 0.001, 5.629], [9.956, 0.757, 16.263], [3.948, 2.685, 5.62], [2.844, 4.597, 8.892], [1.074, 7.456, 8.065], [0.328, 6.162, 5.299], [9.141, 1.09, 8.626], [9.542, 6.713, 6.177], [1.125, 0.684, 12.316], [3.537, 4.511, 7.393], [6.682, 1.031, 11.751], [8.345, 3.225, 19.701], [9.1, 4.592, 9.675], [3.166, 1.264, 7.784], [1.465, 8.93, 7.424], [0.753, 2.894, 13.694], [2.389, 8.97, 11.348], [2.218, 7.992, 5.1], [0.364, 3.119, 11.19], [0.226, 2.054, 12.471], [8.254, 5.712, 6.064], [2.234, 0.838, 10.032], [6.946, 0.243, 7.001], [2.334, 0.062, 11.444], [10.129, 8.308, 23.187], [3.126, 1.811, 21.618], [8.375, 4.215, 23.614], [8.378, 0.401, 22.099], [10.124, 1.813, 21.616], [4.877, 0.401, 22.102], [4.905, 4.682, 18.394], [8.341, 0.688, 19.956], [3.126, 7.059, 21.602], [1.378, 9.453, 23.619], [8.372, 8.437, 19.817], [8.381, 9.457, 23.62], [10.128, 4.532, 21.799], [6.628, 8.31, 23.191], [6.626, 9.786, 21.81], [1.379, 5.647, 22.082], [4.9, 5.93, 19.962], [1.445, 3.187, 19.746], [4.874, 9.457, 23.625], [1.398, 8.447, 19.657], [10.133, 7.059, 21.599], [3.128, 3.064, 23.2], [6.627, 3.068, 23.195], [8.375, 1.771, 23.571], [3.172, 2.076, 19.496], [10.126, 3.066, 23.198], [10.129, 9.786, 21.803], [10.188, 6.048, 17.971], [4.805, 9.885, 18.16], [8.39, 4.668, 18.115], [4.879, 1.769, 23.575], [4.89, 3.237, 19.838], [6.639, 7.318, 19.454], [1.378, 0.4, 22.098], [10.118, 2.175, 19.554], [1.406, 5.914, 19.923], [1.377, 7.011, 23.558], [10.129, 7.321, 19.492], [1.378, 4.209, 23.615], [1.415, 4.62, 18.26], [6.568, 3.534, 17.938], [3.184, 5.972, 17.953], [6.628, 4.533, 21.794], [8.38, 7.017, 23.553], [6.623, 1.812, 21.615], [3.129, 4.53, 21.801], [3.107, 7.322, 19.448], [8.378, 5.65, 22.08], [6.578, 6.026, 17.905], [4.879, 4.214, 23.616], [8.368, 5.917, 19.861], [3.127, 8.308, 23.19], [3.114, 0.736, 17.983], [8.356, 9.877, 18.405], [1.373, 1.766, 23.572], [9.764, 2.165, 15.572], [10.077, 8.816, 17.981], [6.196, 1.975, 15.004], [6.629, 7.062, 21.601], [3.06, 8.746, 17.789], [1.308, 0.664, 19.884], [3.239, 3.472, 17.941], [10.159, 3.539, 18.08], [1.248, 4.435, 16.132], [4.881, 7.016, 23.553], [6.694, 8.805, 17.954], [6.623, 2.148, 19.505], [3.127, 9.784, 21.806], [4.842, 8.421, 19.602], [4.917, 0.664, 19.864], [4.878, 5.648, 22.08], [1.408, 9.952, 18.227], [6.625, 0.67, 15.98], [0.875, -0.034, 16.147], [1.31, 7.18, 16.086], [8.362, 7.475, 15.49], [8.793, 4.673, 16.033], [0.371, 8.003, 13.81], [3.072, 4.192, 12.382], [10.299, 4.015, 15.197], [10.267, 5.397, 13.8], [8.515, -0.1, 16.111], [7.445, 3.808, 13.383], [3.002, 2.085, 15.548], [6.654, 0.863, 17.881], [5.149, -0.376, 16.077], [2.909, 9.307, 14.341]]}, "run_times": ["melt and quench of 2 cells with the learned potential PET-MAD, 64 runs (159 atoms): 2,963 to 5,869 s each on 4 vCPUs (AMD EPYC, Intel Xeon).", "r²SCAN relaxation, 126 runs (159 atoms): 98 to 1,283 s each on 16 vCPUs (AMD EPYC, Intel Xeon).", "HSE06 single point, 4 runs (159 atoms): 597 to 708 s each on 16 vCPUs (AMD EPYC)."]}